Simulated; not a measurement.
{"formula": "TiVCo2", "space_group": "P4/mmm", "property": "magnetic ground state among collinear orders", "method": {"name": "r²SCAN", "program": "dft", "known_error": "On metals of V to Ni other than oxides and halides in our tests, it told rightly whether a magnet has a net moment or is an antiferromagnet in 82 of 96, made strong magnets' net moments 14% too large on average, and gave moments to 13 of 22 that have no magnetic order. Its competing phases and elements may have used any of our builds. Put on one zero, their energies agreed within 0.13 meV per atom in nine of ten, but about one magnetic run in fifty ended in another state."}, "notes": ["The moments are spins alone, and a site's is that within a sphere whose radius is about 0.4 of its atom's shortest bond.", "The polarisation is averaged over about 0.1 eV.", "Moments that are too large can reverse the polarisation's sign, as they do in iron.", "r²SCAN puts the magnetic metals Cr, Fe and Co too low in energy beside many of their compounds, so one that has been made can seem unstable, most of all where that element is among its competing phases.", "In our tests r²SCAN made most magnetic metals' net moments too large, a few by over half. A weak moment can be several times too large, and even a large one may not be real."], "caution": "Some of these results are doubtful; see the notes after them.", "structure": {"cell": {"a": 2.948, "c": 5.836}, "sites": [["Ti", "1a", 0, 0, 0], ["V", "1b", 0, 0, 0.5], ["Co", "2h", 0.5, 0.5, 0.2546]], "relaxed_in": "r²SCAN", "starting_structure": "a calculated one from the Alexandria database"}, "values": {"magnetic_order": "ferromagnetic", "kind_of_order_is_decided_in_this_method": true, "net_moment_μB_per_formula_unit": 2.99, "magnetisation_T": 0.69, "site_moments_μB": {"Ti": -0.27, "V": 0.68, "Co": 1.45}, "spin_polarisation_at_fermi_level_percent": 72, "list_of_orders": [{"order": "parallel spins", "energy_meV_per_magnetic_atom": 0}, {"order": "spins opposed in none of the Co–V pairs at 2.53 Å, none of the Co–Co pairs at 2.86 Å, none at 2.95 Å and all at 2.97 Å", "energy_meV_per_magnetic_atom": 31}, {"order": "spins opposed in all of the Co–Co pairs at 2.86 Å, half at 2.95 Å and none at 2.97 Å (no moment on V)", "energy_meV_per_magnetic_atom": 67}]}, "ground_state": {"method": "r²SCAN", "program": "dft", "energy_above_hull_meV_per_atom": 10}, "notes_on_the_results": {"notes": ["By their coarse meshes of k-points, the list's energies can be several meV off.", "The crystal's relaxation moved far from the starting structure.", "The opposed moments on Ti are too small to count in the order's name, and over 0.5 μB they would make it ferrimagnetic.", "This is the lowest state found from 20 collinear starts. The list's distances and energies, per V or Co atom, are from rougher runs with fewer k-points, on the structure relaxed from parallel spins. With the two compared states relaxed and with the full k-points, the best other state lies 26 meV per V or Co atom higher. The list leaves out further states, from +68 up."]}}